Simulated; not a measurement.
{"step": "CH3CH2CH2CH2* → CH3CH2CH2CH* + H*", "face": "HfSi(210)", "about": "Part of a network of reactions for the thermal atomic layer deposition of HfSi on itself. The slab was cut from the crystal at rev-vdW-DF2's lattice (a = 6.878, b = 3.778, c = 5.234 Å), and is 6.0 Å thick, with its lowest 42% of atoms held and Si outermost. In rev-vdW-DF2 it had the lowest surface energy of 39 endings of 9 low-index faces that aren't polar, each in its smallest cell, at chemical potentials midway between those of the film's equilibria with its two neighbouring solids. In rev-vdW-DF2's tests of this slab with Cl, CO and an adatom, a finer k-mesh than the energies' moved an energy of adsorption by up to 0.004 eV (0.2%), a wider cell (where the site was the same) by 0.009 eV (0.5%), and more held layers by 0.07 eV (4.1%), where the percentages are of those energies' mean size.", "method": "Plane-wave PAW DFT in our DFT code. rev-vdW-DF2 made the structures and vibrations, from starts that learned potentials proposed, and r²SCAN+rVV10, optB88-vdW and RPBE are single points on those structures. optB88-vdW is close kin to rev-vdW-DF2, so their agreement shows little, and RPBE has no dispersion, so it binds large fragments too weakly. A star marks what is adsorbed. Each fragment is alone in its cell on a clean face, where a film that grows is crowded and rough. Energies are electronic, with no zero-point energy unless they say so. The slab is Hf24Si24, with its lowest 20 atoms held, in a cell of 1.07 nm² by 25 Å, with a dipole correction. Its k-mesh is 2×2 shifted for structures and 3×3 for energies, which are extrapolated from a Gaussian smearing of 0.2 eV. Each energy had a search for lower electronic states. rev-vdW-DF2's also tested for a magnet, and the other methods have spin only where it found one. Wavenumbers are with the slab held still, so by the reduced mass the stretch of a bond to one of its atoms is too low, by up to about half where that atom is much the lighter. Reactants and products are each at their lowest found, and apart, from runs that aren't among those timed here. Atoms count as bonded within 1.22 times the sum of their covalent radii plus 0.1 Å, and hollows of different stacking aren't told apart.", "search": "The learned potential PET-MAD began 18 scans and 40 guesses with the bonds half made, and refined the lowest, which it also tried at 24 other places. Another learned potential climbed from 32 copies of the lowest tops. DFT tried 4 of the lowest paths, and a lower one may exist. Moves between sites and conformers are taken to be faster than the step. One calculator jumped between all these structures, which is the likely cause of any warning on its trajectory's energy.", "known_errors": ["Against 15 barriers of small molecules on Ru, Rh, Ir and NiAl, derived from measurements (three are those of functionals that match molecular beams, one of them RPBE), the mean absolute error was 0.41 eV (46% of the mean size) in rev-vdW-DF2, 0.50 (55%) in r²SCAN+rVV10, 0.35 (39%) in optB88-vdW and 0.16 (18%) in RPBE. On average rev-vdW-DF2 put the 7 from the gas 0.56 eV (77%) too low, the 5 splittings on the surface 0.29 eV (31%) too low and the 3 recombinations 0.28 eV (22%) too high. In rev-vdW-DF2, 29 differences between them of over 0.2 eV (0.87 on average) were 58% off, and 86% had the right sign. So rev-vdW-DF2 missed our pass mark (0.2 eV and 25%, with differences under 50% off and 85% right in sign). RPBE met it. Trends between faces are barely tested. No measured case had a halogen, a precursor or a large ligand, or was on Mo or a silicide.", "A random 162 steps were searched again on PET-MAD alone, about three times as hard and from another seed. In rev-vdW-DF2 its top was over 0.1 eV lower (about 14% of a typical barrier) in 24, and that much higher in 11. Only 10 of the lower ones were converged saddles that lead to the products, and those were at most 0.5 eV lower.", "As a test of the program alone, VASP made r²SCAN+rVV10 single points on the same structures for 1099 steps of smaller fragments without spin. Its barriers differed from our DFT code's by a mean 0.004 eV (0.6% of their mean size), and by at most 0.03."], "outcome": "The top is a saddle that was converged on DFT's forces, with a negative curvature along its mode. DFT relaxations from its two sides gave the structures before and after it. Those could stop at 0.05 eV/Å, so either may be a shelf and no true minimum.", "top_above_the_reactants_eV": {"rev-vdW-DF2": 0.76, "r²SCAN+rVV10": 0.79, "optB88-vdW": 0.85, "RPBE": 0.83, "range": "0.09 eV, 11% of their mean size (0.09 eV without RPBE)"}, "reaction_energy_eV": {"rev-vdW-DF2": -0.33, "r²SCAN+rVV10": -0.33, "optB88-vdW": -0.27, "RPBE": -0.19, "range": "0.14 eV, 50% of their mean size (0.06 eV without RPBE)", "signs": "agree"}, "rates": {"about": "By transition-state theory, at kT/h over the highest in free energy of the top and the two sides, with no tunnelling, diffusion or count of equivalent paths. Where two fragments meet, a constant is per site, and is to be multiplied by both coverages. The adsorbate's atoms vibrate harmonically on a rigid slab, with imaginary modes and those under 50 cm⁻¹ raised to that, which understates the entropy of what is loosely bound.", "°C": [200, 300, 400], "forward": {"rev-vdW-DF2_zero_point_change_to_the_top_eV": -0.16, "rev-vdW-DF2_prefactor_over_the_top_at_300_°C_per_s": "9.7e+12", "log10_rate_constant_per_s": {"rev-vdW-DF2": [6.5, 7.7, 8.6], "r²SCAN+rVV10": [6.2, 7.5, 8.3], "optB88-vdW": [5.5, 6.9, 7.8], "RPBE": [5.8, 7.1, 8.0], "range": [1.0, 0.8, 0.8], "range_without_RPBE": [1.0, 0.8, 0.8]}}, "backward": {"rev-vdW-DF2_zero_point_change_to_the_top_eV": -0.01, "rev-vdW-DF2_prefactor_over_the_top_at_300_°C_per_s": "8.2e+12", "log10_rate_constant_per_s": {"rev-vdW-DF2": [1.5, 3.5, 4.9], "r²SCAN+rVV10": [1.1, 3.2, 4.7], "optB88-vdW": [1.0, 3.1, 4.6], "RPBE": [2.1, 4.0, 5.4], "range": [1.1, 0.9, 0.8], "range_without_RPBE": [0.5, 0.4, 0.3]}}}, "in_rev-vdW-DF2": {"apart": {"CH3CH2CH2CH2*": "C to 1 Hf and 1 Si; H to 1 Hf", "CH3CH2CH2CH*": "C to 2 Hf and 1 Si; H to 1 Hf (×2); C to 1 Hf", "H*": "H to 2 Hf"}, "along_the_path": {"before": {"eV_against_the_top_on_the_structures_mesh": -0.62, "parting_C1–H2_Å": 1.13, "bonded": "C to 2 Hf and 1 Si; H to 1 Hf (×2); C to 1 Hf"}, "top": {"eV_against_the_top_on_the_structures_mesh": 0.0, "parting_C1–H2_Å": 1.61, "bonded": "C to 2 Hf and 1 Si; H to 2 Hf; C to 1 Hf; H to 1 Hf"}, "after": {"eV_against_the_top_on_the_structures_mesh": -1.05, "parting_C1–H2_Å": 2.92, "bonded": "C to 2 Hf and 1 Si; H to 2 Hf; H to 1 Hf (×2); C to 1 Hf"}}, "at_the_top": {"bonds_to_the_slab_Å": {"C1–Si(s)": [1.91], "C1–Hf(s)": [2.43, 2.59], "H2–Hf(s)": [2.05, 2.06], "C4–Hf(s)": [2.73], "H5–Hf(s)": [2.22]}, "own_bonds_Å": {"C1–C4": 1.53, "C4–C7": 1.53, "C7–C10": 1.53}, "bader_charge_e": -1.22, "bader_charges_e": {"C1": -1.0, "C4": 0.02, "C7": 0.06, "C10": 0.03}, "work_function_eV": {"clean": 4.4, "with_it": 3.76}, "d_band_centre_of_the_bonded_atoms_when_clean_eV": 1.42, "largest_move_of_a_slab_atom_Å": 0.22, "wavenumbers_cm-1": "848i 42 70 110 153 173 240 347 365 484 528 719 754 807 858 953 1017 1046 1060 1099 1130 1231 1267 1279 1306 1329 1365 1429 1445 1452 1460 2549 2805 2920 2936 2940 2960 2998 3014", "structure_Å": "C1 0.00 0.00 1.10; H2 -1.41 0.30 0.37; H3 0.11 1.05 1.44; C4 -0.57 -0.89 2.20; H5 -1.07 -1.84 1.81; H6 -1.39 -0.37 2.71; C7 0.48 -1.38 3.21; H8 1.23 -1.98 2.66; H9 -0.01 -2.06 3.92; C10 1.16 -0.23 3.94; H11 0.42 0.40 4.47; H12 1.87 -0.61 4.69; H13 1.72 0.41 3.25; Hf(s) -0.46 1.61 -0.88; Hf(s) -1.07 -1.58 -0.40; Si(s) 1.47 -0.62 0.04"}}, "run_times": ["a search for a fragment's poses with the learned potential PET-MAD (61 atoms): 263 s on 16 vCPUs (AMD EPYC).", "a search for a step's saddles with the learned potential PET-MAD (61 atoms): 518 s on 16 vCPUs (Intel Xeon).", "rev-vdW-DF2 search for a saddle and its ends in our DFT code, with the learned potential PET-MAD choosing the steps, 2 runs (61 atoms): 432 to 849 s each on 16 vCPUs (AMD EPYC).", "rev-vdW-DF2 relaxation of a slab in our DFT code (48 atoms): 69 s on 16 vCPUs (Intel Xeon).", "rev-vdW-DF2 single point on a slab in our DFT code, with a search for lower electronic states, 3 runs (48 to 61 atoms): 46 to 352 s each on 16 vCPUs (AMD EPYC, Intel Xeon).", "r²SCAN+rVV10 single point on a slab in our DFT code, with a search for lower electronic states, 2 runs (48 to 61 atoms): 94 to 239 s each on 16 vCPUs (AMD EPYC, Intel Xeon).", "optB88-vdW single point on a slab in our DFT code, with a search for lower electronic states, 2 runs (48 to 61 atoms): 55 to 73 s each on 16 vCPUs (Intel Xeon).", "RPBE single point on a slab in our DFT code, with a search for lower electronic states, 2 runs (48 to 61 atoms): 33 to 61 s each on 16 vCPUs (AMD EPYC, Intel Xeon).", "searches for saddles and their ends with a learned potential, and not DFT (61 atoms): 14 s on one shared H100.", "rev-vdW-DF2 force constants of an adsorbate by finite differences in our DFT code, 3 runs (61 atoms): 284 to 1,135 s each on 16 vCPUs (AMD EPYC, Intel Xeon)."]}